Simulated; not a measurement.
{"formula": "InAlAs2", "space_group": "R3m", "property": "surface energy and band edges", "of": {"face": "(0 0 0 1)", "terminations": ["half a plane of In, with As at 2.63 Å beneath it as cut", "half a plane of In, with As at 0.98 Å beneath it as cut"]}, "method": {"name": "r²SCAN+rVV10 on a slab", "program": "dft"}, "notes": ["The cut leaves half of one plane on each side, and a face that ends in a whole plane can have very different values.", "The cut breaks 13.4 In–As (2.59 to 2.63 Å) bonds per nm², for the two new faces together.", "The slab's two sides differ, so its energy and stress are their means, and any pair of numbers is in the order of the terminations.", "The slab is bare and stoichiometric. A learned potential (PET-OMat) chose its cut."], "caution": "Some of these results are doubtful; see the notes after them.", "values": {"mean_surface_energy_J_per_m2": null, "ionisation_energy_eV": null, "electron_affinity_eV": null}, "structure": {"cell": {"a": 4.149, "c": 20.368}, "sites": [["In", "3a", 0, 0, 0], ["Al", "3a", 0, 0, 0.4989], ["As", "3a", 0, 0, 0.1293], ["As", "3a", 0, 0, 0.6186]], "relaxed_in": "r²SCAN+rVV10", "starting_structure": "a guess, made by putting other elements into another crystal's structure, and relaxing or resizing it with learned potentials", "slab": {"atoms": 24, "thickness_A": 20.4, "surface_cell": {"a": 4.15, "b": 7.19, "gamma": 90.0}}}, "ground_state": {"method": "r²SCAN+rVV10", "program": "dft", "energy_above_hull_meV_per_atom": 25, "magnetic_order": "none"}, "notes_on_the_results": {"notes": ["As cut, the slab has an electric field inside, from a polar cut or from charge that passes between its sides, and it wasn't relaxed. Another termination of this face needn't have one. Such a field tilts a slab's levels, and makes its energy depend on its thickness. So its figures are unreliable, and none is given as a value.", "The remaining notes are on the crystal's structure and ground state.", "The crystal lies 25 meV per atom above another structure of this formula, one from Alexandria in space group I-42d.", "At its size, the gap in r²SCAN+rVV10 is typically 20 to 40% too narrow, by our tests, and can be under half the real one."], "on_the_method": {"known_error": "None applies, since it gives no value."}}, "run_times": {"this_property": ["The learned potential PET-OMat, first guess at the structure, which DFT may not use (4 atoms): 11 s on 4 vCPUs (Intel Xeon).", "The learned potential PET-OMat, screening and relaxations of candidate slabs, 5 runs (at most 128 atoms): from 31 s (1 face) to 2.7 min (12 faces) on 16 vCPUs (AMD EPYC), summing to 5.5 min.", "r²SCAN+rVV10 relaxation in a fixed cell, 4 runs (cell with vacuum): from 29 s (28 atoms, 9 k-points, 4 steps) to 73 s (40 atoms, 12 k-points, 6 steps) on 16 vCPUs (AMD EPYC), summing to 3.0 min.", "r²SCAN+rVV10 single point, 19 runs: from 18 s (24 atoms, 15 k-points, cell with vacuum) to 3.5 min (56 atoms, 56 k-points, cell with vacuum) on 16 vCPUs, summing to 20 min.", "r²SCAN+rVV10 single point, 9 runs: from 8 s (4 atoms, 108 k-points) to 86 s (4 atoms, 2,240 k-points) on 4 vCPUs (AMD EPYC), summing to 3.5 min.", "r²SCAN+rVV10 single point with band energies, 2 runs (40 atoms, cell with vacuum): 51 s (9 k-points, bands at 20 k-points) and 79 s (21 k-points, bands at 21 k-points) on 16 vCPUs (AMD EPYC).", "r²SCAN+rVV10 single point with band energies, 2 runs (4 atoms, bands at 1 k-point): 6 s (64 k-points) and 7 s (196 k-points) on 4 vCPUs (AMD EPYC).", "HSE06 single point with band energies (4 atoms, 196 k-points, bands at 1 k-point): 18 s on 16 vCPUs (AMD EPYC).", "HSE06 single point, 2 runs (28 atoms, cell with vacuum): 4.6 min (4 k-points) and 9.3 min (8 k-points) on 16 vCPUs (AMD EPYC).", "Together these used 12 vCPU-hours.", "These runs were for 7 cuts of its faces together."]}}